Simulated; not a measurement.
{"molecule": "Rh(hfac)", "what": "The cross section and rate for the ionisation of (hexafluoroacetylacetonato)rhodium by electrons, with its polarisability, in the gas", "formula": "C5HF6O2Rh", "ligands": {"hfac": "hexafluoroacetylacetonato"}, "about": "Each species is calculated as one molecule in vacuum, in its lowest form found. Molecules are chosen to fill series, and some have never been made.", "series": ["The ions of M(hfac), in the gas", "The ions of RhX, in the gas", "The ions of Rh(hfac)(C2H4)ₙ, in the gas", "The ions of Rh(hfac)(CO)ₙ, in the gas"], "method": {"structure": "The lowest form found of the neutral, a triplet, from starts that the learned potential OrbMol-v2 proposed. It was relaxed in ωB97X-D3(BJ), in PySCF.", "cross_section": "The binary-encounter-Bethe (BEB) model of Kim and Rudd (Phys. Rev. A 50, 3954), a formula with no fitted constant, on the binding and kinetic energies of Hartree–Fock orbitals from PySCF 2.15.1. Those are in def2-TZVP. The level with the largest share (97%) of the orbital that ωB97X-D3(BJ)'s ion lacks is moved to ωB97M-V's vertical ionisation energy, as is any that lies above that, and the others keep Hartree–Fock's energies, which are often too deep. The rates depend strongly on those levels, so they're rougher than the peak. It's the total over all the ions that a collision gives, but leaves out excitation followed by autoionisation. Orbitals of like energies are listed together. Atoms beyond Ne have that basis uncontracted, and SBKJC core potentials, after Huo and Kim (Chem. Phys. Lett. 319, 576). Ionisation from those cores is left out.", "on_G₀W₀'s_levels": "The same sum, on ωB97X-D3(BJ)'s orbitals in that basis, with their binding energies from PySCF's G₀W₀ (density-fitted, by analytic continuation), and with no level moved. Each estimates a band of the photoelectron spectrum, without spin–orbit coupling, though beyond about 20 eV a real band often breaks up into satellites. Levels that DFT puts deeper than 40 eV only keep DFT's energies, and are marked so. A level's make-up is Löwdin's, in the free atoms' orbitals. Each spin has levels of its own, which only roughly stand for the ion's multiplets.", "dipole_and_polarisability": "ωB97M-V without its VV10 term, in PySCF, with all electrons in x2c-TZVPPall and diffuse functions. The polarisability is the electronic part alone, from the dipole in small static fields."}, "checks_against_measurements": ["On 1 measured peak cross section of a transition metal's compound, BEB on Hartree–Fock's levels is off by 0.30 Å² (2.0%), but that is too few to judge. BEB on G₀W₀'s levels is off by 9.7%.", "The rates, and the cross sections away from the peak, aren't checked.", "On 23 measured first photoelectron bands of transition metals' compounds (mostly closed shells), G₀W₀ is off by a mean of 0.25 eV (2.6%) and at most 0.7 eV, which passes the limit of 5% that was set beforehand. Their deeper levels aren't checked.", "On 16 measured polarisabilities (of hydrides, halides, three metallocenes and OsO4), ωB97M-V is off by a mean of 0.31 Å³ (3.6%), which passes the limit of 6% that was set beforehand, as do its trends. It had no case like this one, so this counts as unchecked."], "doubts": ["Some of these results are doubtful; see the notes after them."], "vertical_ionisation_energy_eV": {"ωB97M-V": 8.71, "PBE0-D3(BJ)": 8.59, "r²SCAN-D4": 8.3, "B2GP-PLYP-D3(BJ)": 8.79}, "Hartree–Fock_orbitals_[binding_eV,kinetic_eV,electrons]": [[9.8, 45.0, 2], [10.7, 79.1, 1, "moved to the ionisation energy"], [10.9, 75.3, 2], [11.2, 67.1, 1], [12.1, 76.6, 2], [12.4, 72.6, 1], [12.8, 69.1, 2], [13.7, 62.3, 1], [14.3, 67.0, 2], [15.5, 54.2, 2], [16.3, 47.9, 1], [16.3, 53.2, 3], [17.0, 70.0, 2], [17.9, 93.0, 5], [18.1, 68.3, 2], [18.3, 87.9, 7], [18.9, 70.9, 2], [19.5, 82.8, 7], [19.8, 72.9, 1], [20.5, 61.0, 2], [21.1, 65.9, 2], [22.5, 74.9, 8], [23.5, 60.2, 2], [24.6, 67.4, 2], [26.8, 69.4, 2], [28.0, 64.5, 2], [29.8, 49.8, 2], [38.4, 70.9, 4], [44.6, 105.1, 8], [47.2, 91.2, 4], [61.8, 65.0, 3], [66.1, 64.7, 3], [99.5, 43.1, 1], [103.0, 42.8, 1], [308.3, 436.0, 6], [313.4, 436.5, 4], [560.0, 794.4, 4], [716.8, 1013.4, 12]], "BEB_cross_section_Å²": {"10 eV": 0.0781, "12 eV": 0.493, "15 eV": 1.58, "20 eV": 4.1, "30 eV": 10.0, "50 eV": 16.7, "70 eV": 19.4, "100 eV": 20.5, "200 eV": 18.4, "500 eV": 12.0, "1000 eV": 7.59}, "its_peak": {"eV": 106, "Å²": 20.5}, "BEB_rate_coefficient_for_Maxwellian_electrons_m³_per_s": {"kT = 2 eV": {"value": 2.8e-16, "with_the_methods'_highest_and_lowest_ionisation_energies": [2.8e-16, 3.1e-16]}, "kT = 3 eV": {"value": 2.3e-15, "with_the_methods'_highest_and_lowest_ionisation_energies": [2.3e-15, 2.4e-15]}, "kT = 5 eV": {"value": 1.6e-14, "with_the_methods'_highest_and_lowest_ionisation_energies": [1.6e-14, 1.7e-14]}, "kT = 10 eV": {"value": 1e-13, "with_the_methods'_highest_and_lowest_ionisation_energies": [1e-13, 1e-13]}}, "on_G₀W₀'s_levels": {"G₀W₀_levels_[binding_eV,kinetic_eV,electrons,make-up]": [[8.8, 79.6, 1, "55% Rh 4d, 34% O 2p"], [9.0, 62.4, 1, "45% Rh 4d, 27% O 2p"], [9.2, 74.2, 2, "93% Rh 4d"], [9.4, 53.8, 1, "43% C 2p, 36% O 2p"], [10.0, 56.1, 1, "52% Rh 4d, 32% C 2p"], [10.0, 77.3, 1, "89% Rh 4d"], [10.3, 74.1, 1, "93% Rh 4d"], [10.7, 68.4, 2, "78% Rh 4d"], [11.2, 68.0, 1, "53% O 2p, 22% C 2p"], [11.9, 64.9, 1, "61% O 2p"], [12.1, 70.0, 1, "32% Rh 4d, 26% O 2p"], [12.4, 67.3, 1, "46% O 2p, 23% Rh 4d"], [14.0, 64.1, 2, "55% O 2p, 22% F 2p"], [14.6, 67.8, 2, "42% F 2p, 26% C 2p"], [14.9, 76.7, 4, "58% F 2p, 24% O 2p"], [15.3, 95.9, 4, "99% F 2p"], [15.8, 86.9, 6, "87% F 2p"], [15.9, 66.5, 3, "51% F 2p, 25% C 2p"], [16.1, 65.5, 1, "51% F 2p, 21% C 2p"], [16.9, 81.1, 8, "88% F 2p"], [17.1, 62.7, 2, "48% O 2p, 22% C 2p"], [18.1, 57.0, 2, "40% O 2p"], [18.4, 62.4, 2, "38% C 2p, 37% F 2p"], [20.3, 76.0, 8, "71% F 2p"], [20.8, 59.8, 2, "43% F 2p, 40% C 2p"], [21.9, 70.6, 2, "47% F 2p, 24% C 2p"], [23.6, 71.6, 2, "37% F 2p, 22% C 2s"], [24.5, 65.2, 2, "29% C 2p, 26% C 2s"], [25.4, 50.7, 2, "48% C 2s, 31% C 2p"], [32.5, 71.9, 4, "56% O 2s"], [38.2, 105.4, 8, "82% F 2s"], [40.9, 89.4, 4, "68% F 2s, 21% C 2s"], [55.5, 65.3, 3, "100% Rh 4p", "DFT's"], [57.4, 65.2, 3, "100% Rh 4p", "DFT's"], [89.8, 43.7, 2, "100% Rh 4s", "DFT's"], [282.0, 435.4, 6, "99% C 1s", "DFT's"], [286.7, 435.9, 4, "100% C 1s", "DFT's"], [523.9, 793.8, 4, "100% O 1s", "DFT's"], [674.9, 1012.8, 12, "100% F 1s", "DFT's"]], "BEB_cross_section_Å²": {"10 eV": 0.208, "12 eV": 1.06, "15 eV": 2.67, "20 eV": 6.58, "30 eV": 13.8, "50 eV": 21.3, "70 eV": 24.1, "100 eV": 25.0, "200 eV": 22.0, "500 eV": 14.1, "1000 eV": 8.87}, "its_peak": {"eV": 99, "Å²": 25.0}, "BEB_rate_coefficient_for_Maxwellian_electrons_m³_per_s": {"kT = 2 eV": 5.3e-16, "kT = 3 eV": 4e-15, "kT = 5 eV": 2.6e-14, "kT = 10 eV": 1.4e-13}, "agreement": "Its first level, at 8.84 eV, is 1% above ωB97M-V's vertical ionisation energy without its spin–orbit shift. Its peak is 22% above that on Hartree–Fock's levels, and its rate at kT = 3 eV is 72% above theirs."}, "in_ωB97M-V": {"dipole_moment_D": 3.69, "mean_polarisability_Å³": 15.3}, "atoms_in_ωB97X-D3(BJ)_Å": "Rh 0.000 0.000 0.000; F -2.144 -2.850 -4.007; C -1.660 -1.639 -3.686; F -2.633 -0.740 -3.903; F -0.648 -1.368 -4.526; C -1.171 -1.542 -2.219; O -0.725 -0.401 -1.943; C -1.282 -2.690 -1.415; C -0.903 -2.802 -0.066; C -1.124 -4.168 0.633; F -1.627 -5.107 -0.185; F 0.040 -4.629 1.118; F -1.976 -4.022 1.661; O -0.398 -1.950 0.707; H -1.705 -3.576 -1.881", "notes_on_the_results": {"doubts": ["The singlet of Rh(hfac) lies too close to its triplet to be sure of its spin."]}, "run_times": ["ωB97X-D3(BJ) relaxations of a neutral species, with its vibrations, and its single points in four functionals and with spin–orbit coupling, and its ions at that structure, its Hartree–Fock orbitals and its dipole in small fields, in PySCF (15 atoms): 3,465 s on 16 vCPUs (AMD EPYC).", "ωB97X-D3(BJ) single points of a neutral and its cation, with the neutral's Hartree–Fock orbitals and G0W0 levels, in PySCF (15 atoms): 1,066 s on 16 vCPUs (AMD EPYC)."]}